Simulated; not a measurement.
{"series": "MoO2Br2* + B* → MoO2Br* + BBr* on Mo(321)", "what_changes": "the layer that covers the face", "about": "These values are gathered from the members' own records, and the series may have further members that aren't given here. A pair of members is compared in the methods that have both. The methods disagree on it if two put it in opposite orders, each by more than any stated margin, and it's otherwise too close to tell if one is within that margin. Signs are counted likewise. A percentage is null where the mean size is within the margin. Agreement between methods doesn't show that they're right.", "quantities": [{"quantity": "the top above the reactants, in eV", "methods_and_checks": ["Plane-wave PAW DFT. rev-vdW-DF2 made the structures and vibrations, from starts that learned potentials proposed, and r²SCAN+rVV10, optB88-vdW and RPBE are single points on those structures. optB88-vdW is close kin to rev-vdW-DF2, so their agreement shows little. RPBE has no dispersion, so it binds large fragments too weakly, to the slab and to each other. A star marks what is adsorbed. Energies are electronic, with no zero-point energy unless they say so. PET-MAD ran with D3 dispersion. A covered cell keeps its whole layer, and no barrier to getting through that is counted. Against 15 barriers of small molecules on Ru, Rh, Ir and NiAl, derived from measurements (three are those of functionals that match molecular beams, one of them RPBE), the mean absolute error was 0.41 eV (46% of the mean size) in rev-vdW-DF2, 0.50 (55%) in r²SCAN+rVV10, 0.35 (39%) in optB88-vdW and 0.16 (18%) in RPBE. On average rev-vdW-DF2 put the 7 from the gas 0.56 eV (77%) too low, the 5 splittings on the surface 0.29 eV (31%) too low and the 3 recombinations 0.28 eV (22%) too high. In rev-vdW-DF2, 29 differences between them of over 0.2 eV (0.87 on average) were 58% off, and 86% had the right sign. So rev-vdW-DF2 missed our pass mark (0.2 eV and 25%, with differences under 50% off and 85% right in sign). RPBE met it. Trends between faces are barely tested. No measured case had a halogen, a precursor or a large ligand, or was on Mo or a silicide. That check is of clean faces. Among spectators only two values were checked, water's binding among O on Ru and CO's barrier to burning among O on Rh (with 0.44 of a layer, against the measured 0.5), and the mean absolute error was 0.18 eV (20% of the mean size) in rev-vdW-DF2, 0.33 (37%) in r²SCAN+rVV10, 0.18 (21%) in optB88-vdW and 0.27 (30%) in RPBE. These are too few for a pass."], "members": [{"member": "none", "rev-vdW-DF2": 1.43, "r²SCAN+rVV10": 1.61, "optB88-vdW": 1.43, "RPBE": 1.39}, {"member": "B*, 18 in the cell, or 16.2 a nm²", "note": "Its own record lists doubts.", "rev-vdW-DF2": 1.07, "r²SCAN+rVV10": 1.17, "optB88-vdW": 1.04, "RPBE": 1.02}], "agreement": {"margin": 0.05, "all methods but RPBE": {"on_each_member's_sign": {"agree": 2, "disagree": 0}, "on_each_pair's_order": {"agree": 1, "disagree": 0}}, "all methods": {"on_each_member's_sign": {"agree": 2, "disagree": 0}, "on_each_pair's_order": {"agree": 1, "disagree": 0}}, "r²SCAN+rVV10 against rev-vdW-DF2": {"on_each_member's_sign": {"agree": 2, "disagree": 0}, "on_each_pair's_order": {"agree": 1, "disagree": 0}, "mean_difference": 0.14, "mean_absolute_difference_as_percent_of_the_mean_size": 11.2, "mean_absolute_difference_in_changes_between_members_as_percent_of_their_mean_size": 22.2}, "optB88-vdW against rev-vdW-DF2": {"on_each_member's_sign": {"agree": 2, "disagree": 0}, "on_each_pair's_order": {"agree": 1, "disagree": 0}, "mean_difference": -0.015, "mean_absolute_difference_as_percent_of_the_mean_size": 1.2, "mean_absolute_difference_in_changes_between_members_as_percent_of_their_mean_size": 8.3}, "RPBE against rev-vdW-DF2": {"on_each_member's_sign": {"agree": 2, "disagree": 0}, "on_each_pair's_order": {"agree": 1, "disagree": 0}, "mean_difference": -0.045, "mean_absolute_difference_as_percent_of_the_mean_size": 3.6, "mean_absolute_difference_in_changes_between_members_as_percent_of_their_mean_size": 2.8}}}]}